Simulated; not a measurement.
{"formula": "Pd5Bi3", "space_group": "Cmcm", "property": "optical response and colour of a metal", "method": {"name": "r²SCAN", "program": "dft", "known_error": "In our tests on 21 metals, its reflectance near 633 nm missed the measured one by 4 percentage points in the median, but by 19 to 28 in copper, TiN and AuAl₂, and in an earlier test by 38 in VN."}, "notes": ["The spectrum is that of independent particles, without local fields or spin–orbit coupling. The free electrons' damping isn't calculated, but taken as 0.1 eV. The transitions between bands are smeared by 0.1 eV, and their lifetimes, which would smooth peaks and dips, are left out.", "A reflectance is a flat surface's at normal incidence, and the colour is that of its mirror reflection in daylight. They and ε are means over polarisations. The film is free-standing and has that mean ε, and the sunlight is AM1.5G. The sphere is far smaller than the wavelength, and a value for a range is a mean over photon energy.", "The lowest plasmon is taken as the first energy at which ε₁ rises through zero with an ε₂ under 2, or under 5 if that zero is sharp. The strongest peak of energy loss can lie far higher. Over 8 eV ε₁ often grazes zero, so the plasmon can be many eV wide, and another zero could have counted. Its energy hasn't been tested against measurement."], "caution": "The crystal's structure or ground state is in some doubt; see the notes after the results.", "structure": {"cell": {"a": 9.444, "b": 7.028, "c": 9.317}, "sites": [["Pd", "4c", 0, 0.0158, 0.25], ["Pd", "8f", 0, 0.2977, 0.5384], ["Pd", "8g", 0.2223, 0.7293, 0.25], ["Bi", "4c", 0, 0.4144, 0.25], ["Bi", "8e", 0.199, 0, 0]], "relaxed_in": "r²SCAN", "starting_structure": "a calculated one from the Alexandria database"}, "values": {"unscreened_plasma_energy_of_free_electrons_eV": 3.69, "least_unscreened_plasma_energy_over_polarisations_eV": 3.33, "polarisation_of_plasmon_and_onset": "along c", "lowest_plasmon_eV": 12.56, "interband_onset_eV": null, "reflectance_percent": {"450 nm": 56, "550 nm": 58, "633 nm": 62, "650 nm": 63}, "permittivity_at_633_nm": {"ε1": -7.2, "ε2": 20}, "interband_ε2": {"0.5 eV": 98, "0.75 eV": 74, "1 eV": 51, "1.25 eV": 35, "1.5 eV": 29, "2 eV": 20, "3 eV": 13, "5 eV": 7.3}, "plasmonic_quality_−ε1/ε2_at_633_nm": 0.35, "colour_CIELAB": {"L*": 81, "a*": 1, "b*": 3, "C*": 3}, "sunlight_absorbed_by_an_opaque_piece_percent": 35, "daylight_through_a_10_nm_film_percent": 23, "width_of_hyperbolic_range_eV": 0.0, "absorption_of_a_small_sphere_in_water_um2_per_um3": {"400 to 700 nm": 16, "700 to 1350 nm": 4.1}, "mean_interband_ε2_from_800_to_2500_nm": 54}, "ground_state": {"method": "r²SCAN", "program": "dft", "energy_above_hull_meV_per_atom": 57, "magnetic_order": "none"}, "notes_on_the_results": {"notes": ["The free electrons' plasma energy is 3.69 eV (3.3 along a, 3.7 along b and 4.0 along c). The plasmon is given for light polarised along c, where the crystal conducts best. With the transitions between bands, the lowest plasmon lies at 12.56 eV, where that polarisation's ε₁ rises through zero and ε₂, with the free electrons' part, is 1.8.", "For light polarised along c, the ε₂ of the transitions between bands is already over 1 at 0.3 eV, the lowest energy that is looked at, so no onset is given. A clear window, in which it stays under 1 just above the plasmon, is looked for only where the plasmon lies under 5 eV.", "At 633 nm, depending on the polarisation, it reflects 59% along a, 61% along b and 65% along c, a contrast of 6 points.", "The absorption of a small sphere of it in water has no strong, clear peak between 0.5 and 5 eV, but rises to 72 μm² per μm³ by 5 eV. The sphere's plasmon needs ε₁ near −3.5 and a small ε₂.", "The remaining notes are on the crystal's structure and ground state.", "Learned potentials relaxed some other structures of this formula and put them higher, and DFT didn't calculate them, so one may still be lower."]}, "run_times": {"this_property": ["r²SCAN single point with independent-particle optics (16 atoms, 192 k-points, 96-point k-mesh for the optics, 277 bands, k·p interpolation between the k-points): 6.6 min on 4 vCPUs (Intel Xeon)."]}}